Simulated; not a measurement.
{"material": "amorphous Si₈₄B₁₆ oxynitride with 52% N", "nominal_atomic_percent": {"B": 6.34, "N": 31.4, "O": 28.98, "Si": 33.28}, "how_its_cells_were_made": "The learned potential PET-MAD-S 1.6 cooled 6 melts of about 97 atoms (starting temperature 3900 to 4400 K) at 110 to 120 K/ps, with its pressure corrected to DFT's, to 45% of their starting temperature, and then to 300 K in a few ps. VASP, in r²SCAN+rVV10 without spin, then relaxed each glass's atoms and volume at 0 K. Springs kept the hot anions from pairing. So fast a quench leaves more disorder than a real glass has, and the composition may really crystallise or unmix.", "cell": "Number 2 of 6. One cell's values scatter about the glass's.", "atoms_in_the_cell": {"B": 6, "N": 30, "O": 28, "Si": 32}, "structure": {"method": "A learned potential's quench, last relaxed in r²SCAN+rVV10 by our DFT code.", "cubic_cell_side_angstrom": 10.457, "positions_angstrom": {"B": [[5.71, 4.17, 7.45], [5.93, 0.26, 7.22], [0.34, 3.4, 1.45], [9.11, 2.4, 0.35], [8.92, 8.47, 1.66], [1.04, 5.53, 10.35]], "N": [[1.92, 1.09, 8.84], [0.5, 5.49, 9.03], [6.23, 4.41, 8.7], [0.55, 1.96, 5.59], [9.0, 8.04, 3.07], [10.34, 9.36, 5.34], [8.75, 1.15, 4.43], [3.36, 8.91, 8.57], [0.76, 5.51, 6.58], [6.44, 4.49, 6.22], [8.44, 2.18, 1.63], [2.19, 1.13, 3.73], [0.13, 2.3, 0.4], [6.46, 9.38, 7.41], [1.95, 6.61, 0.22], [0.47, 8.18, 8.17], [9.55, 7.66, 0.57], [8.12, 5.4, 4.74], [6.47, 1.36, 6.38], [2.87, 6.51, 8.12], [6.77, 2.79, 3.85], [0.37, 4.81, 1.0], [2.23, 0.14, 6.59], [3.92, 9.36, 4.35], [1.5, 8.84, 3.2], [4.68, 0.75, 7.78], [5.82, 8.97, 1.96], [4.26, 7.33, 0.2], [0.22, 2.9, 2.87], [0.15, 6.58, 4.19]], "O": [[4.5, 3.48, 7.19], [8.36, 5.4, 10.15], [5.51, 5.07, 3.64], [0.11, 10.06, 10.15], [10.23, 0.36, 7.22], [6.67, 7.86, 9.92], [3.84, 5.0, 1.6], [4.81, 7.48, 6.52], [4.02, 1.67, 5.33], [2.67, 6.58, 4.67], [8.42, 2.86, 9.71], [0.41, 2.96, 7.91], [8.61, 9.11, 8.82], [6.22, 6.32, 1.54], [6.39, 8.22, 4.71], [6.53, 10.36, 9.99], [8.78, 4.68, 7.59], [6.15, 3.74, 1.4], [6.26, 0.18, 4.01], [3.63, 7.37, 2.6], [7.47, 7.0, 6.87], [8.68, 5.53, 2.25], [2.09, 8.18, 6.26], [1.86, 4.13, 4.52], [6.09, 1.14, 1.68], [10.33, 0.25, 2.59], [8.26, 9.66, 1.32], [2.06, 0.4, 1.11]], "Si": [[9.96, 0.58, 5.5], [0.02, 8.32, 3.93], [3.41, 7.81, 7.19], [0.87, 9.25, 6.78], [5.57, 9.23, 3.69], [6.72, 10.21, 1.15], [9.5, 1.62, 2.88], [1.17, 6.59, 7.88], [5.41, 5.02, 2.04], [2.87, 8.02, 3.86], [5.76, 7.66, 0.8], [0.03, 4.48, 7.74], [6.82, 2.5, 2.14], [6.66, 4.38, 4.54], [1.51, 0.03, 2.6], [1.03, 1.55, 7.31], [7.8, 5.48, 6.42], [4.86, 2.02, 6.66], [1.06, 0.91, 10.34], [3.15, 0.09, 8.15], [9.02, 6.33, 3.61], [7.74, 4.26, 9.21], [6.32, 8.05, 6.33], [3.11, 0.37, 4.97], [9.39, 5.89, 0.84], [3.07, 7.47, 9.54], [3.27, 6.49, 1.3], [1.29, 2.63, 4.19], [1.37, 5.64, 4.97], [7.04, 9.15, 9.02], [9.95, 8.67, 9.58], [7.07, 1.36, 4.77]]}}, "density": {"method": "The volume that VASP's r²SCAN+rVV10 gave after the learned potential's quench.", "known_error": "It was 4% from the measured density (root mean square) in 45 oxide glasses and dense films.", "g_per_cm3": 2.66}, "thermal_conductivity": {"method": "Calculated by the harmonic theory of Allen and Feldman, in r²SCAN+rVV10 without spin, by our plane-wave PAW DFT code. That relaxed the cell's atoms again at its volume, to 0.003 eV/Å, and found its force constants by perturbation theory, at 500 eV and Γ. They were interpolated to 4×4×4 wavevectors, with the long-ranged forces of the Born charges. A mode's diffusivity sums its couplings to the others by the heat flux, and we gave that sum's delta function a Gaussian's standard deviation of 1.9 meV, which is four spacings of the lower half of the modes. The modes have Bose–Einstein statistics, and the structure is frozen at every temperature. Anharmonicity, the long free paths of sound waves, any electrons' heat and a film's interfaces are left out.", "known_error": "It usually reads low, and it failed its check on films. For about 55 bulk oxide glasses at room temperature, it gave a median 0.8 of the measured value, and 0.65 to 1.1 for eight in ten. About a quarter of those were measured as diffusivities, which we multiplied by our own heat capacities. For 19 oxide and nitride films the median was 0.8 too, but that range was 0.5 to 1.6, and it predicted the changes between one laboratory's films no better than assuming none. In–Zn and In–Ga–Zn oxides read 0.45 to 0.75, and no oxide of Hf or Zr could be checked. Other temperatures are nearly unchecked, and the cold values can be much lower still, as Si₃N₄'s was at 100 K.", "cautions": ["Some of these results are doubtful; see the notes after them."], "at_300_k_w_per_m_k": 1.05, "along_x_y_and_z_at_300_k_w_per_m_k": [0.847, 1.13, 1.19], "by_temperature_w_per_m_k": {"100 K": 0.411, "150 K": 0.637, "200 K": 0.812, "250 K": 0.948, "300 K": 1.05, "400 K": 1.2, "500 K": 1.3, "600 K": 1.36}, "notes_on_the_results": {"cautions": ["In this cell, halving or doubling the Gaussian changes the value at 100 K by 11%."]}}, "dielectric_response": {"method": "Perturbation theory in r²SCAN+rVV10 by our DFT code, on a shifted 2×2×2 mesh, with the ions' part from the harmonic modes at Γ. One soft mode can dominate that part in a cell.", "known_error": "These weren't themselves checked against measurements. In 356 oxide cells both constants were a median 2% above those of a method in VASP, whose static constant erred by about 25% against measured oxides. That one was 1.6 to 1.8 times too high for five of nine films with much La or Zr, and only 0.4 to 0.6 of the four highest measured constants, those of Nb₂O₅, SrTa₂O₆, LaLuO₃ and a bismuth borate.", "electronic_dielectric_constant": 3.1, "static_dielectric_constant": 5.94, "mean_born_charges_e": {"B": 2.17, "N": -2.14, "O": -1.83, "Si": 3.21}}, "run_times": ["r²SCAN+rVV10 relaxation, perturbation theory with a field and Allen–Feldman sums in our DFT code (96 atoms): 341 s on 16 vCPUs (AMD EPYC)."]}